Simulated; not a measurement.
{"formula": "Ti6O", "space_group": "P-31m", "property": "orbital make-up of the electronic states", "method": {"name": "r²SCAN, with Löwdin's projections of the states", "program": "our DFT code", "known_error": "In our tests on 61 crystals, our DFT code and VASP agreed within 0.05 eV on a centre and 1 point on a share nine times in ten, but another choice of orbitals often changes a share by 10 to 60% of itself, and typically moves a centre by 0.1 eV, or by 0.3 for an early metal's d and 0.7 for a metal's p."}, "notes": ["Our DFT code projects the states on free atoms' orbitals, made orthogonal by Löwdin's method, and our own script averages over energy, so counts and shares are approximate.", "A shell's centre is the mean energy of the middle 80% of its filled states, over all its element's atoms, and its marks are the means around their 10% and 90% points. Its count includes its share of the bonds, so a formally empty shell has one too.", "What a shell has below the lowest energy that is counted, as in the 2s bands of N, O and F, is left out, so its count can be short.", "Energies are from the Fermi level, and states are counted down to −12 eV. A shell may have gaps between its marks, so its centre is a mean and needn't be a level. Weight in a distant band can pull a mark far out, and the centre too.", "Densities of states are of both spins, and are converged to about 5%, except beside narrow peaks and in dips. Those at the Fermi level are averaged over about 0.1 eV, so beside a steep edge they take in its tail.", "The rest of the states lies in shells that aren't named, such as most elements' outer s, or in no orbital, as between the atoms. Most metals' empty p shells aren't projected on, so their neighbours' counts and shares take in part of that weight.", "The remaining notes are on the crystal's structure and ground state.", "A real form can lie above another if it is made at high pressure or temperature. DFT can also misrank two forms, as r²SCAN puts rutile above anatase, and hcp Co above bcc."], "structure": {"cell": {"a": 5.105, "c": 4.724}, "sites": [["Ti", "6k", 0.3306, 0, 0.2603], ["O", "1a", 0, 0, 0]], "relaxed_in": "r²SCAN", "starting_structure": "a calculated one from the Materials Project"}, "values": {"filled_shells": {"Ti 3d": {"electrons_per_atom": 2.9, "centre_eV": -1.36, "lower_mark_eV": -3.5, "upper_mark_eV": -0.4}, "O 2p": {"electrons_per_atom": 4.9, "centre_eV": -7.47, "lower_mark_eV": -7.6, "upper_mark_eV": -6.1}}, "states_at_the_fermi_level_per_eV_per_atom": 0.62, "mean_states_per_eV_per_atom_in_ranges_from_the_fermi_level": {"−1.5 to 0 eV": 1.09, "−0.3 to 0 eV": 0.72, "0 to 0.3 eV": 0.76, "0 to 1.5 eV": 1.27}, "shares_at_the_fermi_level_percent": {"Ti 3d": 93, "the rest": 7}, "states_at_the_fermi_level_per_eV_per_atom_of_its_element": {"Ti 3d": 0.68, "O 2p": 0.015}}, "ground_state": {"method": "r²SCAN", "program": "our DFT code", "energy_above_hull_meV_per_atom": 12, "magnetic_order": "none"}, "notes_on_the_results": {"notes": ["Within 1.5 eV of the Fermi level the density of states, per eV and atom and averaged over about 0.1 eV, is highest (1.96) at +1.00 eV. It stays above half of that from +0.23 to +1.28 eV. Within 1.5 eV of the Fermi level it is lowest (0.60) at −0.35 eV.", "The remaining notes are on the crystal's structure and ground state.", "The crystal lies 12 meV per atom above another structure of this formula, a measured one (COD 1529015) in space group P-31c."]}, "run_times": {"this_property": ["Our DFT code, r²SCAN single point with density of states (7 atoms, 8×8×8 k-mesh, 3,150-point k-mesh for the density of states): 6 s on 16 vCPUs (AMD EPYC)."]}}